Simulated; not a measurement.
{"formula": "HgCl", "space_group": "I4/mmm", "property": "the band gap in LAK, TASK, mTASK or HLE17, semilocal stand-ins for a hybrid", "method": {"name": "a meta-GGA made for gaps, starting from the crystal as relaxed in r²SCAN+rVV10", "program": "VASP 6.6.1", "settings": {"functional": "mTASK"}, "run_in": "mTASK", "in_general": "Each meta-GGA is self-consistent on the ground state's structure and magnetic order, without spin–orbit coupling. In our tests against measured gaps, mean errors for s–p semiconductors and wide-gap insulators were: TASK +0.1 and −0.5 eV, mTASK +0.4 and +0.5, LAK −0.2 and −2.4, HLE17 −0.3 and −1.7, and r²SCAN −0.6 and −2.5. All were low for oxides with empty d shells, and TASK averaged −0.7 in oxides and fluorides. VASP gives the levels, and our own scripts find the band edges. Any check in GPAW calls Libxc through a wrapper of our own for LAK and HLE17, and makes some of its PAW files afresh."}, "structure": {"cell": {"a": 4.411, "c": 11.014}, "sites": [["Hg", "4e", 0, 0, 0.1161], ["Cl", "4e", 0, 0, 0.3389]], "relaxed_in": "r²SCAN+rVV10", "starting_structure": "a measured one from the Crystallography Open Database"}, "values": {"band_gap_in_mTASK_in_eV": 3.51, "excess_of_the_least_direct_gap_over_the_band_gap_in_mTASK_in_eV": 0.65}, "notes_on_the_results": {"notes": ["Band gap in mTASK, by VASP, on the structure that r²SCAN+rVV10 gave: 3.51 eV, indirect, from the zone-boundary point k = (0.5, 0, 0.5) to a point near k = (0, 0, 0.67). The least direct gap is 4.16 eV, at a point near k = (0, 0, 0.85). Here k is in the reciprocal axes of the conventional cell.", "Band gap in r²SCAN+rVV10 itself, by our DFT code in the ground state: 2.67 eV, indirect, from the zone-boundary point k = (0.5, 0, 0.5) to a point near k = (0.02, 0.02, 0.64)."]}, "run_times": {"this_calculation": ["VASP, mTASK ground state and band-edge search (4 atoms, 75 k-points): 80 s on 16 vCPUs (AMD EPYC)."]}}